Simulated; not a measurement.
{"formula": "Pd5CuAs", "space_group": "P4/mmm", "property": "Bader charges", "method": {"name": "r²SCAN, with Bader's analysis of the density", "program": "our DFT code", "known_error": "In our tests on over 100 crystals, our DFT code's and VASP's mean charges of an element differed by 0.01 e in the median, and by about 0.3 e at most, in perchlorates, where our DFT code's match a calculation with all the electrons."}, "notes": ["Sites are numbered by element in the order of the structure's list, and are given only where an element's atoms differ by 0.05 e or more.", "A Bader charge is not an oxidation state: in a salt it's usually smaller, and in an alloy it also counts how the atoms share the space.", "Our own script averages the atoms' charges, and gives any maximum of the density on a bond between two like atoms of a non-metal or metalloid to those atoms.", "Electrons between the atoms, as in an electride, count as an atom's unless the density has a maximum there."], "values": {"mean_charges_e": {"Pd": -0.11, "Cu": 0.31, "As": 0.26}, "charges_of_unlike_sites_e": {"Pd1": -0.18, "Pd2": -0.1}, "mean_basin_volumes_Å3": {"Pd": 16.2, "Cu": 11.7, "As": 13.8}}, "structure": {"cell": {"a": 3.952, "c": 6.81}, "sites": [["Pd", "1a", 0, 0, 0], ["Pd", "4i", 0, 0.5, 0.279], ["Cu", "1c", 0.5, 0.5, 0], ["As", "1b", 0, 0, 0.5]], "relaxed_in": "r²SCAN", "starting_structure": "a calculated one from the Alexandria database"}, "ground_state": {"method": "r²SCAN", "program": "our DFT code", "energy_above_hull_meV_per_atom": 13, "magnetic_order": "none"}, "run_times": {"this_property": ["Our DFT code, r²SCAN single point with Bader charges (7 atoms, 810 k-points): 23 s on 4 vCPUs (AMD EPYC)."]}}